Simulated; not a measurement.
{"formula": "Mg2Ag6Ga", "space_group": "P4_2/mnm", "property": "plasma frequency and Fermi velocity", "method": {"name": "r²SCAN", "program": "The DFT code and BoltzTraP2 26.3.1", "known_error": "In our tests on 28 metals, its plasma frequencies missed the measured ones by 13% in the median and were mostly too high, most of all in the magnets Fe and FeSn, at 1.7 and 2.6 times the measured."}, "notes": ["BoltzTraP2 interpolated the bands from 1155 irreducible k-points. The sums over the Fermi surface are at 300 K, without spin–orbit coupling. The plasma frequency is Drude's, unscreened. All electrons are taken to have one mean free path λ, which isn't calculated. Correlations that make electrons heavier are left out."], "structure": {"cell": {"a": 8.458, "c": 4.326}, "sites": [["Mg", "4f", 0.3066, 0.3066, 0], ["Ag", "4g", 0.3629, 0.6371, 0], ["Ag", "8i", 0.0241, 0.6673, 0], ["Ga", "2a", 0, 0, 0]], "relaxed_in": "r²SCAN", "starting_structure": "a calculated one from the Alexandria database"}, "values": {"plasma_frequency_eV": 6.24, "rms_fermi_velocity_1e5_m_per_s": 10.2, "resistivity_times_mean_free_path_1e-16_ohm_m2": 13.8, "lowest_plasma_frequency_eV": 5.82, "highest_plasma_frequency_eV": 7.01, "resistivity_times_mean_free_path_along_best_axis_1e-16_ohm_m2": 10.8, "resistivity_times_mean_free_path_along_worst_axis_1e-16_ohm_m2": 16.0}, "ground_state": {"method": "r²SCAN", "program": "dft", "energy_above_hull_meV_per_atom": 2, "magnetic_order": "none"}, "notes_on_the_results": {"notes": ["The plasma frequency is 5.82 eV in the ab plane and 7.01 along c, with a root mean square of 6.24. On their own k-mesh, these sums have 0.24 states per eV and atom at the Fermi level.", "The resistivity times λ is 16.0 × 10⁻¹⁶ Ω m² in the ab plane and 10.8 along c, with a harmonic mean of 13.8."]}, "run_times": {"this_property": ["r²SCAN single point with band energies, 10 runs (18 atoms, 160 k-points): from 8 s (bands at 36 k-points) to 90 s (bands at 320 k-points) on 16 vCPUs, summing to 7.6 min.", "BoltzTraP2, band interpolation and Boltzmann transport, 5 runs (18 atoms): from 12 s (8 bands, 36 irreducible k-points) to 29 s (9 bands, 1,155 irreducible k-points) on 4 vCPUs (AMD EPYC), summing to 91 s.", "Together these used 2.1 vCPU-hours."]}}